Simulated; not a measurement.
{"formula": "C13H14AgClN2O4S2", "space_group": "P-1", "property": "orbital make-up of the electronic states", "method": {"name": "r²SCAN+rVV10, with Löwdin's projections of the states", "program": "our DFT code", "known_error": "In our tests on 61 crystals, our DFT code and VASP agreed within 0.05 eV on a centre and 1 point on a share nine times in ten, but another choice of orbitals often changes a share by 10 to 60% of itself, and typically moves a centre by 0.1 eV, or by 0.3 for an early metal's d and 0.7 for a metal's p."}, "notes": ["Our DFT code projects the states on free atoms' orbitals, made orthogonal by Löwdin's method, and our own script averages over energy, so counts and shares are approximate.", "A shell's centre is the mean energy of the middle 80% of its filled states, over all its element's atoms, and its marks are the means around their 10% and 90% points. Its count includes its share of the bonds, so a formally empty shell has one too.", "Energies are from the valence-band top, and states are counted down to −12 eV. A shell may have gaps between its marks, so its centre is a mean and needn't be a level. Weight in a distant band can pull a mark far out, and the centre too.", "The shares of the highest filled and the lowest empty state are means over any states that are degenerate with them. Those within 0.3 eV can differ, since a flatter band nearby can outweigh that state.", "The rest of the states lies in shells that aren't named, such as most elements' outer s, or in no orbital, as between the atoms. Most metals' empty p shells aren't projected on, so their neighbours' counts and shares take in part of that weight.", "The remaining notes are on the crystal's structure and ground state.", "r²SCAN+rVV10 puts Cu's and Ag's filled d levels too high, so such a compound's gap is typically 0.6 to 1.1 eV too narrow, and can close."], "caution": "Some of these results are doubtful; see the notes after them.", "structure": {"cell": {"a": 7.891, "b": 8.924, "c": 11.272, "alpha": 78.46, "beta": 85.66, "gamma": 83.55}, "sites": [["Ag", "2i", 0.1012, 0.4062, 0.1793], ["C", "2i", 0.1151, 0.6666, 0.5799], ["C", "2i", 0.1258, 0.405, 0.6573], ["C", "2i", 0.1474, 0.9645, 0.8565], ["C", "2i", 0.1698, 0.0908, 0.7457], ["C", "2i", 0.2345, 0.6448, 0.487], ["C", "2i", 0.2419, 0.3729, 0.5638], ["C", "2i", 0.244, 0.8146, 0.8324], ["C", "2i", 0.2962, 0.4948, 0.4786], ["C", "2i", 0.3044, 0.4979, 0.9339], ["C", "2i", 0.3621, 0.2405, 0.0178], ["C", "2i", 0.4181, 0.4849, 0.8345], ["C", "2i", 0.4955, 0.6577, 0.1705], ["C", "2i", 0.4743, 0.2172, 0.9214], ["O", "2i", 0.1417, 0.1104, 0.28], ["O", "2i", 0.2554, 0.0181, 0.4729], ["O", "2i", 0.3841, 0.2128, 0.3312], ["O", "2i", 0.4068, 0.9579, 0.2956], ["N", "2i", 0.0617, 0.5499, 0.6642], ["N", "2i", 0.2803, 0.3785, 0.0255], ["H", "2i", 0.0116, 0.9498, 0.8756], ["H", "2i", 0.0579, 0.7806, 0.5879], ["H", "2i", 0.1227, 0.06, 0.6662], ["H", "2i", 0.1953, 0.9951, 0.9362], ["H", "2i", 0.2142, 0.7925, 0.7449], ["H", "2i", 0.2755, 0.7434, 0.4234], ["H", "2i", 0.2872, 0.2562, 0.5561], ["H", "2i", 0.3042, 0.1102, 0.7284], ["H", "2i", 0.3352, 0.1479, 0.0929], ["H", "2i", 0.3818, 0.8173, 0.8329], ["H", "2i", 0.3863, 0.4703, 0.406], ["H", "2i", 0.4054, 0.6734, 0.2455], ["H", "2i", 0.4378, 0.5842, 0.764], ["H", "2i", 0.4618, 0.8956, 0.0825], ["S", "2i", 0.0491, 0.2662, 0.7746], ["S", "2i", 0.1746, 0.6639, 0.9531], ["Cl", "2i", 0.2982, 0.0742, 0.3464]], "relaxed_in": "r²SCAN+rVV10", "starting_structure": "a measured one from the Crystallography Open Database"}, "values": {"filled_shells": {"Ag 4d": {"electrons_per_atom": 9.8, "centre_eV": -2.31, "lower_mark_eV": -3.9, "upper_mark_eV": -0.9}, "C 2p": {"electrons_per_atom": 2.8, "centre_eV": -5.41, "lower_mark_eV": -9.7, "upper_mark_eV": -2.2}, "O 2p": {"electrons_per_atom": 4.7, "centre_eV": -3.89, "lower_mark_eV": -8.6, "upper_mark_eV": -1.5}, "N 2p": {"electrons_per_atom": 3.5, "centre_eV": -5.01, "lower_mark_eV": -9.8, "upper_mark_eV": -1.6}, "H 1s": {"electrons_per_atom": 0.7, "centre_eV": -6.13, "lower_mark_eV": -10.4, "upper_mark_eV": -3.2}, "S 3p": {"electrons_per_atom": 3.9, "centre_eV": -3.11, "lower_mark_eV": -6.9, "upper_mark_eV": -0.3}, "Cl 3p": {"electrons_per_atom": 1.4, "centre_eV": -8.44, "lower_mark_eV": -8.7, "upper_mark_eV": -6.6}}, "shares_within_0.3_eV_of_the_valence_band_top_percent": {"S 3p": 35, "Ag 4d": 26, "C 2p": 15, "N 2p": 12, "H 1s": 3, "O 2p": 1, "the rest": 8}, "shares_within_0.3_eV_of_the_conduction_band_bottom_percent": {"C 2p": 65, "N 2p": 23, "S 3p": 2, "Ag 4d": 1, "H 1s": 1, "the rest": 8}, "shares_of_the_highest_filled_state_percent": {"S 3p": 33, "Ag 4d": 28, "C 2p": 14, "N 2p": 13, "H 1s": 3, "O 2p": 1, "the rest": 8}, "shares_of_the_lowest_empty_state_percent": {"C 2p": 64, "N 2p": 23, "S 3p": 2, "Ag 4d": 1, "H 1s": 1, "the rest": 9}}, "ground_state": {"method": "r²SCAN+rVV10", "program": "our DFT code", "energy_above_hull_meV_per_atom": 455, "magnetic_order": "none"}, "notes_on_the_results": {"notes": ["What a shell has below the lowest energy that is counted, as in the 2s bands of N, O and F, is left out, so its count can be short. That limit may run through a band here, so the marks and centres of H 1s may depend on it.", "The remaining notes are on the crystal's structure and ground state.", "Its volume ends 6% smaller than in the measured structure from which it began. The calculation leaves out thermal and zero-point expansion."]}, "run_times": {"this_property": ["Our DFT code, r²SCAN+rVV10 single point with density of states (74 atoms, 36 k-points, 245-point k-mesh for the density of states): 3.7 min on 16 vCPUs (AMD EPYC)."]}}